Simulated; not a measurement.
{"formula": "SrNi2(PO4)2·2H2O", "space_group": "C2/m", "property": "dielectric response", "method": {"name": "r²SCAN+U (U = 2.4 eV on Ni) finite displacements for the vibrations and the Born charges, by forces and Berry phases, and HSE06 perturbation theory for the electronic permittivity, at 0 K, in its magnetic order", "program": "dft", "known_error": "In our tests of this method on magnetic insulators in which HSE06 gave a value, most of them with a U, the electronic permittivity was typically 5% from the measured one (12 crystals, whose mean errors reached 10%), and the static one typically 7% (15, many measured at room temperature, whose mean errors reached 21%), but no tested crystal was molecular or hydrogen-bonded."}, "notes": ["Perturbation theory here doesn't take r²SCAN with spin, so the electronic permittivity is HSE06's, on the same structure.", "The indices and the reflectance, at normal incidence, hold well below the gap and above the vibrations, and the polarisability is by Clausius and Mossotti's relation. A single permittivity is a mean over directions, and the single index and the reflectance follow from the mean electronic permittivity. The principal indices are listed lowest first, and the birefringence is their spread.", "Tensors have x along a and y in the plane of a and b, and a Born tensor is that of the atom at its site's listed position, with a row for each direction of the field. An element's sites are numbered in the structure's order.", "The listed frequencies are harmonic, at Γ and transverse, with each degenerate set given once, and a negative one is imaginary. Stability away from Γ wasn't calculated.", "The remaining notes are on the crystal's structure and ground state.", "In our tests on oxides of divalent Mn or Ni, the gap in r²SCAN with a U was mostly too narrow, by up to 1.8 eV.", "r²SCAN+U can choose the wrong magnetic order, or give one to a crystal that really has none."], "caution": "Some of these results are doubtful; see the notes after them.", "structure": {"cell": {"a": 8.923, "b": 6.009, "c": 7.401, "beta": 114.22}, "sites": [["Sr", "2a", 0, 0, 0], ["Ni", "4f", 0.25, 0.25, 0.5], ["H", "4i", 0.0753, 0, 0.6351], ["H", "4i", 0.2544, 0, 0.7907], ["P", "4i", 0.4127, 0, 0.2227], ["O", "4i", 0.1852, 0, 0.6393], ["O", "4i", 0.2969, 0, 0.0036], ["O", "4i", 0.2978, 0, 0.3367], ["O", "8j", 0.0203, 0.2879, 0.2747]], "relaxed_in": "r²SCAN+U (U = 2.4 eV on Ni)", "starting_structure": "a measured one from the Crystallography Open Database"}, "values": {"static_permittivity": null, "electronic_permittivity": 2.93, "ionic_permittivity": null, "refractive_index": 1.71, "principal_refractive_indices": [1.692, 1.708, 1.737], "birefringence": 0.045, "reflectance_below_the_gap": 0.069, "electronic_polarisability_Å3_per_formula_unit": 16.9, "static_permittivity_tensor": null, "electronic_permittivity_tensor": [[2.93, 0, 0.03], [0, 2.86, 0], [0.03, 0, 3.01]], "born_charges_e": [{"site": "Sr", "mean": 2.59, "tensor": [[2.67, 0, -0.07], [0, 2.53, 0], [0.09, 0, 2.58]]}, {"site": "Ni", "mean": 2.1, "tensor": [[2.12, -0.35, 0.06], [-0.31, 2.1, -0.21], [-0.02, -0.07, 2.07]]}, {"site": "H1", "mean": 0.56, "tensor": [[0.59, 0, 0.06], [0, 0.68, 0], [-0.03, 0, 0.4]]}, {"site": "H2", "mean": 0.94, "tensor": [[0.37, 0, -0.08], [0, 0.33, 0], [0.03, 0, 2.12]]}, {"site": "P", "mean": 3.59, "tensor": [[3.77, 0, -0.04], [0, 3.45, 0], [0.05, 0, 3.55]]}, {"site": "O1", "mean": -1.28, "tensor": [[-0.99, 0, 0.14], [0, -1.13, 0], [0.09, 0, -1.73]]}, {"site": "O2", "mean": -1.85, "tensor": [[-1.49, 0, -0.2], [0, -1.12, 0], [-0.27, 0, -2.94]]}, {"site": "O3", "mean": -1.82, "tensor": [[-2.29, 0, 0.66], [0, -1.41, 0], [0.71, 0, -1.77]]}, {"site": "O4", "mean": -1.77, "tensor": [[-1.71, 0.58, -0.29], [0.56, -2.08, 0.17], [-0.3, 0.18, -1.5]]}], "infrared_active_frequencies_cm-1": [-172, 73, 124, 147, 151, 204, 220, 235, 240, 265, 276, 285, 316, 341, 457, 465, 493, 497, 548, 585, 610, 727, 916, 954, 1012, 1072, 1072, 1626, 2484, 3704], "permittivity_that_each_adds": null, "other_optical_frequencies_cm-1": [-317, 151, 170, 196, 236, 262, 285, 314, 415, 415, 454, 498, 562, 598, 611, 841, 929, 959, 1016, 1069, 1070, 1729, 2525, 3686], "highest_polar_longitudinal_frequency_cm-1": 3714}, "ground_state": {"method": "r²SCAN+U", "program": "dft", "energy_above_hull_meV_per_atom": 0, "magnetic_order": "antiferromagnetic"}, "notes_on_the_results": {"notes": ["The static permittivity is too unsure to count as a result. A vibration at Γ is imaginary, at 317i cm⁻¹, so in r²SCAN+U the crystal would distort, unless zero-point motion or heat holds it. The ions' response holds only at a minimum. Moving the atoms along the vibration at 317i cm⁻¹ would lower the space group to P-1. From the electrons and the real vibrations alone, the static permittivity would be 8.93 along b, and from 7.25 to 8.52 in the plane of a and c, with a mean of 8.23. That leaves out a polar vibration that came out imaginary or at zero, so a real crystal's value may be far higher for a field along that vibration's dipole.", "The lowest optical vibration's kinetic energy is 89% H, and the highest one's 95% H.", "By site, the lowest vibration's kinetic energy is 89% H1.", "A proton lies in a short hydrogen bond, which harmonic vibrations describe poorly.", "The structure's symmetry forbids piezoelectricity.", "For comparison, the crystal was relaxed again and calculated wholly in PBEsol, with a U of 6.2 eV on Ni. Its volume there is 0.4% smaller. Its gap on the k-mesh is then 3.98 eV. That gives a mean electronic permittivity of 3.22 and no firm static one, with the lowest vibration at 361i cm⁻¹. That relaxation, and any run in PBEsol with phonons or Berry phases, count in this record's times, but not in its values."]}, "run_times": {"this_property": ["r²SCAN+U finite-difference Γ-point phonons with their ground state (38 atoms, 30 k-points, spin-polarised): 9.2 min on 16 vCPUs (AMD EPYC).", "r²SCAN+U single point with Berry-phase polarisation, 36 runs (38 atoms, 36 k-points, spin-polarised): 9 to 36 s each on 16 vCPUs (AMD EPYC), summing to 15 min.", "HSE06 single point (38 atoms, 8 k-points, spin-polarised): 31 s on 16 vCPUs (AMD EPYC).", "HSE06 DFPT permittivity and Born charges with their ground state (38 atoms, 8 k-points, further k-points of its own for the field's response, spin-polarised): 3.9 min on 32 vCPUs (AMD EPYC).", "PBEsol+U single point, 2 runs (38 atoms, spin-polarised): 18 s (30 k-points) and 54 s (120 k-points) on 4 vCPUs.", "PBEsol+U relaxation (38 atoms, 30 k-points, spin-polarised, 8 steps): 45 s on 4 vCPUs (AMD EPYC 9R45).", "PBEsol+U single point with band energies, 2 runs (38 atoms, 120 k-points, spin-polarised): 79 s (bands at 21 k-points) and 3.6 min (bands at 70 k-points) on 4 vCPUs (Intel Xeon).", "PBEsol+U DFPT Γ-point phonons, permittivity and Born charges with their ground state (38 atoms, 30 k-points, further k-points of its own for the field's response, spin-polarised): 3.4 min on 16 vCPUs (AMD EPYC).", "Together these used 9.9 vCPU-hours."]}}